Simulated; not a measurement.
{"formula": "Hf3Pd7", "space_group": "C2/m", "property": "Bader charges", "method": {"name": "r²SCAN, with Bader's analysis of the density", "program": "our DFT code", "known_error": "In our tests on over 100 crystals, our DFT code's and VASP's mean charges of an element differed by 0.01 e in the median, and by about 0.3 e at most, in perchlorates, where our DFT code's match a calculation with all the electrons."}, "notes": ["Sites are numbered by element in the order of the structure's list, and are given only where an element's atoms differ by 0.05 e or more.", "A Bader charge is not an oxidation state: in a salt it's usually smaller, and in an alloy it also counts how the atoms share the space.", "Our own script averages the atoms' charges, and gives any maximum of the density on a bond between two like atoms of a non-metal or metalloid to those atoms.", "Electrons between the atoms, as in an electride, count as an atom's unless the density has a maximum there.", "The values leave out spin–orbit coupling."], "caution": "The crystal's structure or ground state is in some doubt; see the notes after the results.", "structure": {"cell": {"a": 14.679, "b": 4.015, "c": 5.67, "beta": 102.93}, "sites": [["Hf", "2a", 0, 0, 0], ["Hf", "4i", 0.191, 0, 0.6274], ["Pd", "2c", 0, 0, 0.5], ["Pd", "4i", 0.2001, 0, 0.1225], ["Pd", "4i", 0.3987, 0, 0.6903], ["Pd", "4i", 0.4038, 0, 0.1946]], "relaxed_in": "r²SCAN", "starting_structure": "a calculated one from the Alexandria database"}, "values": {"mean_charges_e": {"Hf": 1.76, "Pd": -0.76}, "charges_of_unlike_sites_e": {"Hf1": 1.83, "Hf2": 1.73, "Pd1": -0.65, "Pd2": -0.91, "Pd3": -0.76, "Pd4": -0.65}, "mean_basin_volumes_Å3": {"Hf": 12.9, "Pd": 17.8}}, "ground_state": {"method": "r²SCAN", "program": "our DFT code", "energy_above_hull_meV_per_atom": 52, "magnetic_order": "none"}, "notes_on_the_results": {"notes": ["The remaining notes are on the crystal's structure and ground state.", "Learned potentials relaxed some other structures of this formula and put them higher, and DFT didn't calculate them, so one may still be lower."]}, "run_times": {"this_property": ["Our DFT code, r²SCAN single point with Bader charges (10 atoms, 576 k-points): 16 s on 16 vCPUs (AMD EPYC)."]}}